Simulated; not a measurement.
{"formula": "TiS3", "space_group": "P2_1/m", "property": "an insulator's quasiparticle gap, as photoemission measures it", "method": {"name": "G₀W₀, starting from the crystal as relaxed in r²SCAN+rVV10", "program": "dft", "settings": {"start": "PBE"}, "as_run": ["G₀W₀ from PBE, by the DFT code, on the structure that r²SCAN+rVV10 relaxed in the DFT code, with the screening's full dependence on frequency and without spin–orbit coupling or phonons."], "by_quantity": ["band gap, least direct gap: G₀W₀ from PBE"], "in_general": "One step of many-body perturbation theory corrects a starting functional's band edges for screened exchange and correlation. Excitons, phonons and spin–orbit coupling, which usually lower absorption edges, are left out. Started from r²SCAN it averaged 0.1 eV above 24 simple solids' measured gaps, and started from HSE06 0.3, scattering by 0.2. From r²SCAN, shallow filled d levels left gaps too narrow, by 1.4 eV in CuCl and 0.5 in ZnO, probably partly because our basis is incomplete. The DFT code calculates the quasiparticle levels. Our own scripts extrapolate them in plane waves and k-points, interpolate the corrections onto the crystal's denser bands, and for heavy atoms may estimate spin–orbit coupling from its effect in r²SCAN.", "caveats": ["One step of GW depends on its start. From PBE it usually leaves gaps too narrow, most with shallow filled d levels, or where it more than doubles PBE's gap."]}, "notes": ["G₀W₀ from PBE, by the DFT code, on the structure that r²SCAN+rVV10 relaxed in the DFT code, with the screening's full dependence on frequency and without spin–orbit coupling or phonons."], "caution": "Some of these results are doubtful; see the notes after them.", "values": {"band_gap_by_G₀W₀_from_PBE_in_eV": 1.03, "least_direct_gap_by_G₀W₀_from_PBE_in_eV": 1.05, "excess_of_the_least_direct_gap_over_the_band_gap_by_G₀W₀_from_PBE_in_eV": 0.03}, "structure": {"cell": {"a": 4.996, "b": 3.403, "c": 8.818, "beta": 97.44}, "sites": [["Ti", "2e", 0.2155, 0.25, 0.3476], ["S", "2e", 0.0293, 0.25, 0.822], ["S", "2e", 0.6227, 0.25, 0.8254], ["S", "2e", 0.7381, 0.25, 0.4498]], "relaxed_in": "r²SCAN+rVV10", "starting_structure": "a measured one from the Crystallography Open Database"}, "notes_on_the_results": {"notes": ["Band gap by G₀W₀: 1.03 eV, indirect, from Γ to the zone-boundary point k = (0, 0, 0.5). The least direct gap is 1.05 eV, at the zone-boundary point k = (0, 0, 0.5). Other k-points, in another valley or along a flat band, lie so near an edge in energy that whether the gap is direct is too close to tell. Taken at face value, the valence band is 0.03 eV lower at the zone-boundary point k = (0, 0, 0.5) than at Γ. Here k is in the reciprocal axes of the conventional cell.", "In PBE, G₀W₀'s two edge states lie 0.24 eV apart. With bare exact exchange in place of PBE's exchange and correlation they would lie 7.7 eV apart, so screening takes back 6.7 eV. The quasiparticles' weights Z are 0.72 at the top and 0.70 at the bottom.", "Convergence: 112 k-points, with the screening and the empty bands cut off at 100 eV, give an unconverged 0.98 eV. Extrapolating the mesh, from 50 and 112 points, changes that by 0.00 eV. Extrapolating the basis, by runs with harder PAW files and cutoffs of up to 260 eV on a coarser mesh, and by a remainder that is fitted to higher cutoffs in small cells, changes it by +0.05 eV. The numerical error is about ±0.05 eV, mostly from the basis.", "So narrow a gap in PBE screens too strongly, and one step of GW from it is unreliable."], "on_the_method": {"caveats": ["So narrow a gap in PBE screens too strongly, and one step of GW from it is unreliable.", "The numerical error is about ±0.05 eV, mostly from the basis."], "uncertainty_of_the_calculation": {"band gap": "0.05 eV"}}}, "run_times": {"this_calculation": ["G₀W₀@PBE quasiparticle energies with their ground state, 5 runs (8 atoms): from 9 s (4 k-points, 368 bands, 100 eV screening cutoff) to 3.8 min (50 k-points, 368 bands, 100 eV screening cutoff) on 4 vCPUs (AMD EPYC), summing to 7.8 min.", "G₀W₀@PBE quasiparticle energies with their ground state (8 atoms, 112 k-points, 368 bands, 100 eV screening cutoff): 21 min on 16 vCPUs (Intel Xeon).", "r²SCAN+rVV10 single point with band energies (8 atoms, 150 k-points, bands at 53 k-points): 9 s on 4 vCPUs (AMD EPYC).", "Together these used 6.2 vCPU-hours."]}}